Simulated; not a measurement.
{"formula": "Sr9Pb3N2", "space_group": "P-3m1", "property": "relaxed structure and formation energy", "method": {"name": "r²SCAN", "program": "our DFT code", "known_error": "On alloys and other crystals with few anions or none in our tests, it missed measured formation enthalpies by 0.05 eV per atom and volumes by 1.5% on average. Its competing phases and elements may have used any of our builds. Put on one zero, their energies agreed within 0.13 meV per atom in nine of ten, but about one magnetic run in fifty ended in another state."}, "notes": ["A learned potential took the relaxation's first steps, and DFT finished it. No distortion of lower symmetry was looked for, except any that an order of spins or orbitals brings, so the crystal may be unstable against one.", "The hull is built from a list of measured and predicted phases of these elements, in the same method. Most of those were relaxed by a learned potential and then loosely by DFT, which in a few left the potential's cell as it was.", "Without spin–orbit coupling, which lowers free atoms of Tl, Pb, Bi and Po, the cohesive energy is too high.", "The states at the Fermi level are averaged over about 0.1 eV.", "A label such as Sr1 counts that element's sites, in the structure's order.", "The formation energy is relative to fcc Sr (ferromagnetic in r²SCAN, unlike the real metal; the moments lower that metal by about 8 meV per Sr atom), fcc Pb and N₂ molecules.", "Our list of phases has no other structure of this formula, so none was compared.", "r²SCAN can give a metal moments that are too large, or that the real one lacks, and can choose the wrong order."], "structure": {"cell": {"a": 7.481, "c": 9.189}, "sites": [["Sr", "3e", 0.5, 0, 0], ["Sr", "6i", 0.1749, 0.8251, 0.3213], ["Pb", "1a", 0, 0, 0], ["Pb", "2d", "1/3", "2/3", 0.6629], ["N", "2d", "1/3", "2/3", 0.1706]], "relaxed_in": "r²SCAN", "before_relaxation": {"source": "a calculated one from the Alexandria database", "space_group": "P-3m1", "cell": {"a": 7.541, "c": 9.265}, "sites": [["Sr", "3e", 0.5, 0, 0], ["Sr", "6i", 0.1753, 0.8247, 0.3209], ["Pb", "1a", 0, 0, 0], ["Pb", "2d", "1/3", "2/3", 0.6621], ["N", "2d", "1/3", "2/3", 0.171]]}}, "values": {"formation_energy_eV_per_atom": -0.773, "energy_above_hull_meV_per_atom": 0, "cohesive_energy_eV_per_atom": 3.21, "band_gap_eV": 0.0, "states_at_fermi_level_per_eV_per_atom": 0.47, "unenhanced_sommerfeld_coefficient_mJ_per_K2_per_mol_of_atoms": 1.1, "density_g_per_cm3": 5.36, "volume_Å3_per_atom": 31.81, "magnetic_order": "ferromagnetic", "kind_of_order_is_decided_in_this_method": true, "net_moment_μB_per_formula_unit": 0.86, "formation_energy_with_spin_orbit_eV_per_atom": -0.789, "band_gap_with_spin_orbit_eV": 0.0, "states_at_fermi_level_with_spin_orbit_per_eV_per_atom": 0.38, "dimensions_of_bonding": 3, "is_polar": false, "nearest_neighbours_Å": {"Sr–N": 2.48, "Sr–Pb": 3.72}, "neighbours": {"Sr1": "2 N at 2.67 Å (180° apart), 8 Sr (4 at 3.63 and 4 at 3.74 Å) and 4 Pb (2 at 3.74 and 2 at 3.78 Å)", "Sr2": "1 N at 2.48 Å, 4 Sr (2 at 3.55 and 2 at 3.63 Å) and 4 Pb (1 at 3.72, 2 at 3.74 and 1 at 3.75 Å)", "Pb1": "12 Sr (6 at 3.72 and 6 at 3.74 Å) [cuboctahedron]", "Pb2": "12 Sr (6 at 3.74, 3 at 3.75 and 3 at 3.78 Å) [cuboctahedron]", "N": "6 Sr (3 at 2.48 and 3 at 2.67 Å) [NSr₆ octahedron]"}, "lowest_mixture_of_other_formulas": [{"formula": "Sr6Pb2N", "space_group": "Fm-3m", "share_of_atoms": 0.643, "formation_energy_eV_per_atom": -0.739, "structure_is_from": "Alexandria"}, {"formula": "Sr7Pb3N2", "space_group": "Cmmm", "share_of_atoms": 0.286, "formation_energy_eV_per_atom": -0.79, "structure_is_from": "OQMD"}, {"formula": "Sr2N", "space_group": "R-3m", "share_of_atoms": 0.071, "formation_energy_eV_per_atom": -0.683, "structure_is_from": "the Materials Project"}], "energy_above_that_mixture_meV_per_atom": -23}, "notes_on_the_results": {"notes": ["The values with spin–orbit coupling rest on a further run, with no atom moved and the spins started along c. All the others leave it out. In our tests on six compounds, our DFT code and VASP differed by 0.01 eV per atom on average in the coupling's effect on the formation energy. The coupling's change in the states at the Fermi level is only rough, above all near a band's edge, since its tetrahedra aren't corrected for the bands' curvature.", "The relaxed crystal is itself among the listed phases, one from Alexandria."]}, "run_times": {"relaxation_and_ground_state": ["The learned potential PET-MAD, first guess at the structure, which DFT may not use (14 atoms): 14 s on 4 vCPUs (Intel Xeon).", "Our DFT code, r²SCAN single point, 2 runs (14 atoms): 12 s (100 k-points, light settings) and 19 s (18 k-points, spin-polarised) on 4 vCPUs (Intel Xeon).", "Our DFT code, r²SCAN single point, 10 runs: from 5 s (14 atoms, 100 k-points, spin-polarised, light settings) to 35 s (14 atoms, 144 k-points, spin-polarised, light settings) on 16 vCPUs, summing to 3.0 min.", "Our DFT code, r²SCAN relaxation, 3 runs (14 atoms, 100 k-points): from 9 s to 29 s (both of those: spin-polarised, 4 steps) on 16 vCPUs, summing to 50 s.", "Our DFT code, r²SCAN single point with band energies (14 atoms, 288 k-points, bands at 84 k-points, spin-polarised): 44 s on 16 vCPUs (Intel Xeon).", "Our DFT code, r²SCAN single point with density of states (14 atoms, 4×4×4 k-mesh, 8×8×8 k-mesh for the density of states, spin-polarised): 28 s on 16 vCPUs (Intel Xeon).", "Our DFT code, r²SCAN+SOC single point with density of states (14 atoms, 4×4×4 k-mesh, 8×8×8 k-mesh for the density of states): 77 s on 16 vCPUs (Intel Xeon).", "Together these used 1.7 vCPU-hours."]}}